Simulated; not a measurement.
{"formula": "AuZn8Ga2", "space_group": "C2/m", "property": "Bader charges", "method": {"name": "r²SCAN, with Bader's analysis of the density", "program": "our DFT code", "known_error": "In our tests on over 100 crystals, our DFT code's and VASP's mean charges of an element differed by 0.01 e in the median, and by about 0.3 e at most, in perchlorates, where our DFT code's match a calculation with all the electrons."}, "notes": ["Sites are numbered by element in the order of the structure's list, and are given only where an element's atoms differ by 0.05 e or more.", "A Bader charge is not an oxidation state: in a salt it's usually smaller, and in an alloy it also counts how the atoms share the space.", "Our own script averages the atoms' charges, and gives any maximum of the density on a bond between two like atoms of a non-metal or metalloid to those atoms.", "Electrons between the atoms, as in an electride, count as an atom's unless the density has a maximum there.", "The values leave out spin–orbit coupling."], "caution": "The crystal's structure or ground state is in some doubt; see the notes after the results.", "values": {"mean_charges_e": {"Au": -1.01, "Zn": 0.16, "Ga": -0.12}, "charges_of_unlike_sites_e": {"Zn1": 0.23, "Zn2": 0.21, "Zn3": -0.02, "Zn4": 0.21}, "mean_basin_volumes_Å3": {"Au": 22.0, "Zn": 14.9, "Ga": 18.1}}, "structure": {"cell": {"a": 17.158, "b": 4.489, "c": 4.787, "beta": 106.08}, "sites": [["Au", "2a", 0, 0, 0], ["Zn", "4i", 0.0837, 0, 0.6117], ["Zn", "4i", 0.1575, 0, 0.1894], ["Zn", "4i", 0.2495, 0, 0.8438], ["Zn", "4i", 0.4766, 0, 0.7224], ["Ga", "4i", 0.3239, 0, 0.4362]], "relaxed_in": "r²SCAN", "starting_structure": "a calculated one from the Alexandria database"}, "ground_state": {"method": "r²SCAN", "program": "our DFT code", "energy_above_hull_meV_per_atom": 58, "magnetic_order": "none"}, "notes_on_the_results": {"notes": ["The remaining notes are on the crystal's structure and ground state.", "The crystal's relaxation moved far from the starting structure.", "Started from a learned potential's guess instead, DFT relaxes the crystal into another form, with space group C2/m and 15.68 Å³ per atom, which is 25 meV per atom lower, and which the energy above the hull doesn't count."]}, "run_times": {"this_property": ["Our DFT code, r²SCAN single point with Bader charges (11 atoms, 480 k-points): 17 s on 16 vCPUs (AMD EPYC)."]}}